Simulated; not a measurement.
{"material": "amorphous Ta₇₁Al₁₈Ba₁₁ oxide", "family": "optical oxide films and glasses", "design": {"base": "Ta", "second": "Al", "second_percent": 18, "third": "Ba", "third_percent": 11, "fourth": null, "fourth_percent": 0}, "nominal_atomic_percent": {"Al": 5.71, "Ba": 3.49, "O": 68.3, "Ta": 22.5}, "method": "One cell of this glass, which learned potentials quenched from the melt and DFT then relaxed. One cell's values scatter about the glass's. Springs kept the hot anions from pairing. So fast a quench leaves more disorder than a real glass has, and the composition may really crystallise or unmix. VASP then calculated the cells in r²SCAN+rVV10 at one k-point, without spin. A cell counts as relaxed if no force is over 0.15 eV/Å. A learned potential proposes how the ions follow a strain or a field, and directions in which it slides are pinned. That can leave one cell's modulus a fifth too high. The moduli are Voigt's averages, an upper bound. Neighbours are counted within 1.32 times the cation's usual distance to its three nearest anions, and their means are over the cations. The mean bond length averages each kind of bond's median. The formation energy is from the elements' crystals and molecules, whose runs had their own cutoff and k-meshes, with no correction. The electrons' responses are plain r²SCAN's. The spectrum is of independent electrons on a finer mesh, with the empty bands raised by HSE06's shift. Tauc's line is fitted where α is 30,000 to 200,000 per cm, and no gap is given where it ends well below the cells' lowest transitions. The index is at 633 nm, from ε∞ in a finite field, with that spectrum's dispersion.", "check_against_measurements": {"summary": "Against measurements on dense films and bulk glasses of oxides and oxynitrides, this method's mean error, and its root-mean-square error in a change, were: density 1% low and 5% (45 cases); Young's modulus 18% low and 21% (29 cases); index 1% high and 3% (34 cases); dielectric constant κ 3% low and 37% (76 cases); Tauc gap 13% low and 23% (31 cases, and 1 with no value). Over amorphous materials of all sorts, they were 1% high and 2% for 50 bond lengths, and 1% high and 13% for 53 coordination numbers. No formation energy or thermal conductivity was compared.", "properties": {"density": {"bar": "met", "least_change_taken_as_resolved": "12%"}, "Young's modulus": {"bar": "missed, with an error in a change of 21% (23% among films), against a bar of 11% and 64% for predicting no change", "least_change_taken_as_resolved": "26%"}, "refractive index": {"bar": "missed, with an error in a change of 4.1% among films, against a bar of 3.5% and 19% for predicting no change", "least_change_taken_as_resolved": "7%"}, "dielectric constant κ": {"bar": "missed, with an error in a change of 37% (45% among films), against a bar of 15% and 90% for predicting no change", "least_change_taken_as_resolved": "57%"}, "Tauc gap": {"bar": "missed, with an error in a change of 23%, against a bar of 9% and 39% for predicting no change", "least_change_taken_as_resolved": "26%"}, "mean bond length": {"bar": "missed, with an error in a change of 2.7% among films, against a bar of 2% and 22% for predicting no change", "least_change_taken_as_resolved": "4%"}, "mean coordination number": {"bar": "missed, with an error in a change of 13% (15% among films), against a bar of 10% and 69% for predicting no change", "least_change_taken_as_resolved": "17%"}}}, "atoms_in_the_cell": {"Al": 6, "Ba": 3, "O": 67, "Ta": 22}, "density_g_per_cm3": 6.623, "youngs_modulus_gpa": 73.151, "mean_coordination": 5.581, "mean_bond_length_angstrom": 2.063, "formation_energy_ev_per_atom": -3.077, "static_dielectric_constant": 15.494, "refractive_index": 1.964, "tauc_gap_ev": 4.661, "bulk_modulus_gpa": 49.8, "shear_modulus_gpa": 29.14, "electronic_dielectric_constant": 3.722, "hse06_gap_between_levels_at_gamma_ev": 4.675, "failures": [], "structure_from_the_learned_potential": {"cubic_cell_side_angstrom": 11.244, "positions_angstrom": {"Al": [[10.877, 0.432, 2.16], [5.615, 8.964, 0.308], [4.607, 3.076, 0.066], [3.264, 10.647, 1.41], [4.765, 4.569, 8.444], [1.923, 0.69, 4.081]], "Ba": [[3.606, 11.046, 8.843], [5.474, 1.126, 3.616], [9.655, 3.389, 0.162]], "O": [[6.393, 0.104, 8.983], [7.511, 2.111, 7.354], [1.627, 3.768, 6.426], [0.193, 6.394, 7.69], [0.794, 8.314, 11.138], [7.772, 8.414, 9.295], [7.568, 9.208, 6.587], [9.286, 0.327, 2.895], [0.567, 10.673, 9.138], [0.329, 1.216, 3.568], [3.967, 3.183, 1.699], [11.145, 0.929, 0.481], [4.815, 1.487, 10.643], [3.761, 3.952, 9.977], [4.802, 7.301, 4.706], [10.228, 8.12, 9.331], [5.442, 8.314, 2.162], [4.929, 10.562, 0.858], [6.788, 7.573, 0.248], [2.265, 8.356, 8.499], [10.823, 5.688, 4.942], [10.101, 1.52, 8.16], [7.126, 10.002, 0.011], [8.413, 8.687, 1.872], [9.59, 7.065, 0.4], [2.501, 6.303, 9.764], [8.409, 4.685, 5.657], [0.299, 5.725, 10.496], [5.407, 3.339, 5.207], [3.893, 5.858, 7.598], [6.127, 3.878, 0.097], [6.342, 4.447, 7.611], [3.02, 1.689, 5.099], [8.753, 6.843, 7.123], [9.084, 10.571, 8.372], [5.394, 10.085, 4.965], [8.042, 1.525, 10.396], [10.538, 5.259, 2.083], [3.018, 0.448, 2.744], [9.834, 10.002, 11.172], [1.812, 6.083, 1.691], [10.107, 4.083, 7.755], [1.044, 1.002, 6.958], [2.947, 9.016, 2.217], [5.373, 6.003, 9.64], [4.94, 8.398, 7.351], [1.033, 3.239, 9.02], [3.289, 4.564, 4.222], [1.75, 3.784, 0.578], [2.224, 7.506, 4.06], [9.566, 3.01, 3.002], [4.26, 5.874, 2.193], [1.427, 10.266, 4.632], [4.547, 8.56, 10.197], [0.622, 10.22, 1.913], [10.621, 9.186, 6.967], [4.057, 3.147, 7.507], [1.221, 3.68, 3.165], [7.351, 5.733, 1.797], [2.372, 10.775, 11.159], [8.236, 5.2, 10.178], [11.117, 7.872, 2.697], [7.233, 7.716, 4.337], [7.759, 2.008, 4.837], [9.894, 0.259, 5.772], [10.597, 2.929, 5.386], [6.786, 1.412, 1.509]], "Ta": [[0.771, 7.348, 9.22], [9.966, 5.548, 6.623], [0.483, 10.47, 10.999], [0.234, 2.771, 7.256], [7.212, 7.478, 2.478], [3.904, 7.429, 3.13], [2.817, 4.491, 2.364], [10.805, 4.239, 3.661], [8.655, 8.587, 11.017], [6.744, 5.598, 11.031], [8.898, 8.606, 7.799], [4.024, 7.378, 8.733], [9.474, 1.473, 4.359], [10.826, 11.035, 7.382], [1.876, 4.469, 10.154], [0.098, 6.802, 1.124], [1.292, 8.987, 3.304], [3.414, 3.372, 5.771], [5.984, 8.589, 5.696], [6.397, 0.567, 11.244], [7.025, 3.53, 6.172], [8.008, 0.898, 8.643]]}}, "structure_relaxed_by_dft": {"cubic_cell_side_angstrom": 11.215, "positions_angstrom": {"Al": [[10.809, 0.498, 2.105], [5.53, 8.913, 0.278], [4.673, 3.046, 0.015], [3.226, 10.656, 1.386], [4.744, 4.559, 8.39], [1.902, 0.851, 4.016]], "Ba": [[3.54, 11.036, 8.748], [5.465, 1.188, 3.577], [8.968, 3.354, 0.647]], "O": [[6.396, 0.069, 8.975], [7.458, 2.153, 7.432], [1.62, 3.797, 6.449], [0.211, 6.323, 7.765], [0.805, 8.304, 11.15], [7.706, 8.376, 9.283], [7.508, 8.993, 6.503], [9.213, 0.45, 2.828], [0.511, 10.564, 9.102], [0.291, 1.349, 3.472], [4.147, 3.157, 1.692], [11.065, 0.942, 0.42], [4.776, 1.445, 10.572], [3.785, 3.958, 9.951], [4.63, 7.353, 4.567], [10.14, 8.059, 9.366], [5.29, 8.25, 2.062], [4.883, 10.534, 0.824], [6.688, 7.504, 0.211], [2.211, 8.33, 8.458], [10.905, 5.624, 4.96], [10.08, 1.44, 8.076], [7.071, 9.914, 0.037], [8.257, 8.541, 1.874], [9.631, 7.045, 0.51], [2.525, 6.28, 9.711], [8.452, 4.633, 5.668], [0.386, 5.752, 10.583], [5.417, 3.387, 5.185], [3.841, 5.801, 7.486], [6.222, 3.801, 11.072], [6.342, 4.487, 7.602], [3.002, 1.85, 5.015], [8.771, 6.708, 7.202], [9.04, 10.483, 8.242], [5.428, 10.098, 4.877], [8.085, 1.401, 10.388], [10.736, 5.161, 2.132], [2.983, 0.525, 2.689], [9.751, 9.957, 11.162], [2.058, 6.256, 1.945], [10.125, 3.998, 7.786], [1.11, 0.944, 7.013], [2.85, 9.055, 2.215], [5.318, 6.026, 9.507], [4.839, 8.387, 7.229], [1.121, 3.163, 9.067], [3.396, 4.754, 4.254], [1.91, 3.913, 0.684], [2.153, 7.667, 4.163], [9.494, 3.135, 3.175], [4.463, 5.812, 2.116], [1.394, 10.443, 4.66], [4.506, 8.547, 10.087], [0.547, 10.243, 1.909], [10.585, 9.057, 6.95], [4.079, 3.114, 7.479], [1.449, 3.638, 3.25], [7.356, 5.583, 1.629], [2.335, 10.769, 11.107], [8.268, 5.341, 10.067], [11.097, 7.884, 2.736], [7.085, 7.532, 4.246], [7.721, 1.96, 4.908], [9.931, 0.188, 5.685], [10.658, 2.852, 5.431], [6.762, 1.478, 1.409]], "Ta": [[0.746, 7.347, 9.272], [10.013, 5.463, 6.652], [0.448, 10.44, 10.981], [0.31, 2.705, 7.344], [7.032, 7.303, 2.39], [3.702, 7.354, 2.978], [3.002, 4.488, 2.371], [10.971, 4.139, 3.771], [8.618, 8.518, 11.006], [6.71, 5.606, 10.839], [8.826, 8.512, 7.771], [3.968, 7.361, 8.621], [9.441, 1.489, 4.381], [10.824, 10.916, 7.32], [1.902, 4.477, 10.179], [0.118, 6.761, 1.233], [1.246, 9.092, 3.385], [3.418, 3.503, 5.768], [5.88, 8.528, 5.564], [6.363, 0.511, 11.156], [7.022, 3.535, 6.18], [8.03, 0.868, 8.613]]}}, "run_times": ["melt and quench on the learned potential PET-MAD-S 1.6 (with VASP's single points, to correct its pressure), 6 runs (98 to 101 atoms): 7,624 to 13,702 s each on 4 vCPUs (AMD EPYC).", "r²SCAN+rVV10 relaxation in VASP, 6 runs (98 to 101 atoms): 936 to 1,885 s each on 16 vCPUs (AMD EPYC).", "r²SCAN response to a field in VASP, 4 runs (98 to 101 atoms): 1,227 to 4,126 s each on 16 vCPUs (AMD EPYC, Intel Xeon).", "r²SCAN response to a field in VASP (again, by damped steps, as the Born charges had missed their sum rule) (98 atoms): 1,628 s on 16 vCPUs (Intel Xeon).", "r²SCAN+rVV10 force constants in VASP, 4 runs (98 to 101 atoms): 769 to 1,509 s each on 16 vCPUs (AMD EPYC).", "r²SCAN+rVV10 elastic constants in VASP, 6 runs (98 to 101 atoms): 694 to 1,418 s each on 16 vCPUs (AMD EPYC, Intel Xeon).", "HSE06 levels in VASP, 4 runs (98 to 101 atoms): 307 to 357 s each on 16 vCPUs (AMD EPYC, Intel Xeon).", "r²SCAN optical spectrum in VASP, 4 runs (98 to 101 atoms): 603 to 957 s each on 16 vCPUs (AMD EPYC, Intel Xeon)."]}